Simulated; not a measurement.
{"property": "cleavage", "host": "Rh", "host_structure": "fcc", "plane": "(1 1 1)", "series": ["The cleavage of fcc Rh", "The cleavage of fcc crystals on (1 1 1)"], "definition": "The work of separation is the energy to part the crystal at a cut, per unit area, and so is the sum of the two new faces' energies. The rigid one moves the two sides apart with no atom relaxed, and the traction is its slope with the opening. The cut is the one with the lowest relaxed work that was found in the plane's own cell, and the lowest work also counts any wider cell that was searched. Griffith's toughness is the stress intensity at which a sharp mode-I crack on this plane releases the lowest work, by anisotropic elasticity in plane strain. It is given as a range over the directions of the crack's front. It leaves out lattice trapping and plastic flow, so a ductile metal's real toughness is far higher. The z axis is the plane's normal, so a slab's upper face is (1 1 1).", "method": "r²SCAN in VASP 6.6.1 (a patched build), on 7 atoms that are 15.4 Å thick, in a cell of 2.69 × 2.69 Å at 60°, with about 12.5 Å of vacuum once they're apart. The learned potential PET-MAD ranked 1 cut of the plane's own cell, and searched the lowest for other forms, in 32 relaxations from shakes and bursts of heat. It searched 1 doubled cell and the 2×2 one likewise, for reconstructions and stepped cuts, in 177 more. r²SCAN then relaxed the starts that are listed, and every value and structure here is DFT's. No atom was added or removed, and a reconstruction of a longer period would be missed. Proposed forms in which a layer peels off, or a whole dense plane of a clean face slides onto other sites, were left out, since in a metastable crystal they begin another phase. The slab's middle, with 1 of its atoms, was held as in the crystal. The rest was relaxed on 169 k-points, and the energy is on 441 k-points, with Methfessel–Paxton smearing of 0.16 eV and, where its faces differ, a dipole correction. A relaxation had that only if the slab has a gap and its two vacuum levels differ by over 1 eV. The closed cell has the same points in the plane, and its cut was opened by lengthening its third vector, with fewer points along that as it opens, which can move the curve's tail by up to 3% of the work. All values are from plane waves to 600 eV and the PAW dataset Rh_sv_GW. Stresses were corrected for the basis's Pulay stress. Moments, parallel on each face, were tried on any d elements among the atoms that lose bonds. A magnetic state is given if it's over 4 meV lower, so where moments are just setting in, a traction can be too high by a few per cent of the peak. PBEsol, RPBE and r²SCAN+rVV10 repeated the key energies, and the traction at r²SCAN's peak, as single points on its structures, strained to their own lattices, but for r²SCAN+rVV10, which is on r²SCAN's. The other functionals had the starting moments of r²SCAN's magnetic states, and tried no others. Bader's charges are from critic2. Neighbours are listed out to 3.28 Å, or to 1.22 times the nearest one's distance if that is more, and gaps are those on the k-mesh. There is no spin–orbit coupling, zero-point motion or temperature.", "known_errors": "The main method missed its check against published measurements, most of them taken from abstracts or at second hand: Griffith's toughness was off by 64% (1.3 MPa√m) at the median of 12 measured planes of metallic crystals, and too low in 9, as plastic flow adds to the real one, and the order was right in 60% of the pairs whose measurements differ by over 30%. The plane of lowest toughness was one that is seen to cleave most readily in 36 of 47 crystals. In a sample of planes, a finer k-mesh or a thicker slab moved the work by under 1%, but by 3% where a face reconstructs deeply. Single points in a second code, our DFT code, on the same structures gave most works within 2%, and all within about 4%. With dispersion a slab still attracts its images: twice the vacuum raised such functionals' works by up to 0.013 J/m², which is 3% of a layered crystal's. A harder search of the wider cells was then added wherever a wider form competes, except in metallic elements, but such a plane may have a still lower one. The traction is that of the cut of the lowest rigid work, and on the learned potential another cut's peak is over 10% lower in 4% of planes.", "rigid_work_of_separation_J_per_m2": {"r2SCAN": 4.59, "PBEsol": 4.95, "RPBE": 3.69, "r2SCAN+rVV10": 5.38}, "relaxed_work_of_separation_J_per_m2": {"r2SCAN": 4.54, "PBEsol": 4.9, "RPBE": 3.65, "r2SCAN+rVV10": 5.31}, "agreement_on_the_lowest_work": "The methods span 1.66 J/m², or 36% of their mean size.", "peak_traction_GPa": {"r2SCAN": 34.6, "PBEsol": 37.8, "RPBE": 29.8, "r2SCAN+rVV10": 37.1}, "agreement_on_the_traction": "The methods span 8 GPa, or 23% of their mean size.", "opening_at_the_peak_r2SCAN_ang": 0.45, "Griffith_toughness_r2SCAN_MPa_sqrt_m": [1.43, 1.44], "stiffness_along_the_normal_r2SCAN_GPa": 545, "cut": {"bonds_broken_in_the_cell": "3 Rh–Rh of 2.69 Å", "outermost_atoms": "1 Rh on both faces", "gap_between_its_atomic_planes_ang": 2.19, "bonds_broken_per_nm2": 48.0, "rigid_work_per_broken_bond_r2SCAN_eV": 0.6}, "perfect_crystal_r2SCAN": {"space_group": "Fm-3m (225)", "conventional_cell_to_which_the_indices_refer": {"a_ang": 3.8}, "atoms": [{"element": "Rh", "neighbours_ang": "12 Rh at 2.687", "bader_charge_e": 0.0}]}, "rigid_opening_r2SCAN": {"columns": ["opening_ang", "energy_J_per_m2", "traction_GPa"], "rows": ["0 | 0.0 | 0.08", "0.15 | 0.176 | 21.5", "0.3 | 0.585 | 31.7", "0.45 | 1.091 | 34.6", "0.6 | 1.605 | 33.4", "0.8 | 2.235 | 29.2", "1.05 | 2.886 | 22.9", "1.4 | 3.543 | 15.0", "1.9 | 4.088 | 7.53", "2.6 | 4.416 | 2.69", "3.6 | 4.555 | 0.63", "apart | 4.589 | –"]}, "starts_on_the_coarser_mesh_r2SCAN": [{"start": "the rigid cut", "work_J_per_m2": 4.54, "ended": "as the one given"}, {"start": "a trial of moments", "work_J_per_m2": 4.52}, {"start": "a shake of the best", "work_J_per_m2": 4.54}], "relaxed_slab_r2SCAN": {"work_function_eV": 5.13, "outermost_atoms_of_either_face": [{"element": "Rh", "depth_ang": 0.0, "moved_outwards_ang": -0.06, "moved_sideways_ang": 0.0, "neighbours_ang": "3 Rh at 2.645, 6 Rh at 2.687", "bader_charge_e": -0.05}, {"element": "Rh", "depth_ang": 2.14, "moved_outwards_ang": -0.01, "moved_sideways_ang": 0.0, "neighbours_ang": "3 Rh at 2.645, 3 Rh at 2.671, 6 Rh at 2.687", "bader_charge_e": 0.05}], "structure": {"cell_ang": [[2.687, 0.0, 0.0], [1.344, 2.327, 0.0], [0.0, 0.0, 25.7]], "atoms_ang": ["Rh 1.344 0.776 6.310", "Rh 2.687 1.551 8.452", "Rh 4.031 2.327 10.626", "Rh 5.374 3.103 12.832", "Rh 6.718 3.879 15.038", "Rh 8.061 4.654 17.212", "Rh 9.405 5.430 19.355"]}}, "run_times": ["r²SCAN relaxation of the crystal, in VASP (1 atoms): 168 s on 16 vCPUs (AMD EPYC).", "a search of cuts and their faces on the learned potential PET-MAD (7 atoms): 60 s on 16 vCPUs (Intel Xeon).", "r²SCAN relaxation of a slab, in VASP, 2 runs (7 atoms): 475 to 845 s each on 16 vCPUs (AMD EPYC).", "r²SCAN relaxation of a slab, from a shake, in VASP (7 atoms): 1,109 s on 16 vCPUs (AMD EPYC).", "r²SCAN single point of the closed cell, in VASP (7 atoms): 4,714 s on 16 vCPUs (AMD EPYC).", "r²SCAN single point of a slab, in VASP, 2 runs (7 atoms): 701 to 715 s each on 16 vCPUs (AMD EPYC, Intel Xeon).", "r²SCAN single point of a partly opened cut, in VASP, 10 runs (7 atoms): 369 to 1,215 s each on 16 vCPUs (AMD EPYC, Intel Xeon).", "PBEsol relaxation of the crystal, in VASP (1 atoms): 27 s on 16 vCPUs (AMD EPYC).", "PBEsol single point of the closed cell, in VASP (7 atoms): 559 s on 16 vCPUs (AMD EPYC).", "PBEsol single point of a slab, in VASP, 2 runs (7 atoms): 204 to 286 s each on 16 vCPUs (AMD EPYC).", "PBEsol single point of a partly opened cut, in VASP (7 atoms): 249 s on 16 vCPUs (Intel Xeon).", "RPBE relaxation of the crystal, in VASP (1 atoms): 35 s on 16 vCPUs (AMD EPYC).", "RPBE single point of the closed cell, in VASP (7 atoms): 301 s on 16 vCPUs (Intel Xeon).", "RPBE single point of a slab, in VASP, 2 runs (7 atoms): 157 to 246 s each on 16 vCPUs (AMD EPYC).", "RPBE single point of a partly opened cut, in VASP (7 atoms): 462 s on 16 vCPUs (AMD EPYC).", "r²SCAN+rVV10 single point of the closed cell, in VASP (7 atoms): 8,390 s on 16 vCPUs (AMD EPYC).", "r²SCAN+rVV10 single point of a slab, in VASP, 2 runs (7 atoms): 423 to 445 s each on 16 vCPUs (Intel Xeon).", "r²SCAN+rVV10 single point of a partly opened cut, in VASP (7 atoms): 988 s on 16 vCPUs (AMD EPYC).", "a search of faces in a wider cell on the learned potential PET-MAD, 2 runs (14 to 28 atoms): 107 to 424 s each on 16 vCPUs (AMD EPYC).", "r²SCAN phonons and stiffness of the unstrained crystal, in VASP (32 atoms): 3,901 s on 32 vCPUs (AMD EPYC)."]}